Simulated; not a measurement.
{"formula": "K2GeF6", "space_group": "P6_3mc", "property": "surface energy and band edges", "of": {"face": "(0 0 0 1)", "terminations": ["K, with 3 F at 0.08 Å beneath it as cut", "K, with 3 F at 0.42 Å beneath it as cut"]}, "method": {"name": "r²SCAN on a slab", "program": "dft"}, "notes": ["The cut breaks 21.4 K–F (2.80 to 2.89 Å) bonds per nm², for the two new faces together.", "The slab's two sides differ, so its energy and stress are their means, and any pair of numbers is in the order of the terminations.", "The slab is bare and stoichiometric. A learned potential (PET-OMat) chose its cut.", "The remaining notes are on the crystal's structure and ground state.", "The gap of a halide in r²SCAN is typically 25 to 35% too narrow, by our tests."], "caution": "Some of these results are doubtful; see the notes after them.", "values": {"mean_surface_energy_J_per_m2": null, "ionisation_energy_eV": null, "electron_affinity_eV": null}, "structure": {"cell": {"a": 5.696, "c": 9.26}, "sites": [["K", "2a", 0, 0, 0], ["K", "2b", "1/3", "2/3", 0.2237], ["Ge", "2b", "1/3", "2/3", 0.8402], ["F", "6c", 0.1811, 0.8189, 0.7327], ["F", "6c", 0.4817, 0.5183, 0.9546]], "relaxed_in": "r²SCAN", "starting_structure": "a calculated one from the Materials Project", "slab": {"atoms": 54, "thickness_A": 27.8, "surface_cell": {"a": 5.7, "b": 5.7, "gamma": 120.0}}}, "ground_state": {"method": "r²SCAN", "program": "dft", "energy_above_hull_meV_per_atom": 0, "magnetic_order": "none"}, "notes_on_the_results": {"notes": ["As cut, the slab has an electric field inside, from a polar cut or from charge that passes between its sides, and it wasn't relaxed. Another termination of this face needn't have one. Such a field tilts a slab's levels, and makes its energy depend on its thickness. So its figures are unreliable, and none is given as a value."], "on_the_method": {"known_error": "None applies, since it gives no value."}}, "run_times": {"this_property": ["The learned potential PET-OMat, first guess at the structure, which DFT may not use (18 atoms): 10 s on 4 vCPUs (AMD EPYC).", "The learned potential PET-OMat, screening and relaxations of candidate slabs, 5 runs (at most 128 atoms): from 82 s to 6.0 min (both of those: 1 face) on 16 vCPUs, summing to 18 min.", "r²SCAN single point, 11 runs: from 18 s (54 atoms, 16 k-points, cell with vacuum) to 34 min (180 atoms, 25 k-points, cell with vacuum) on 16 vCPUs (Intel Xeon), summing to 50 min.", "r²SCAN single point, 3 runs: from 26 s (18 atoms, 64 k-points) to 77 s (54 atoms, 6 k-points, cell with vacuum) on 4 vCPUs (Intel Xeon), summing to 2.3 min.", "r²SCAN single point, 5 runs: from 11 s (18 atoms, 81 k-points) to 1.9 min (54 atoms, 12 k-points, cell with vacuum) on 4 vCPUs, summing to 2.9 min.", "r²SCAN relaxation in a fixed cell (54 atoms, 6 k-points, cell with vacuum, 5 steps): 2.0 min on 4 vCPUs (Intel Xeon Platinum 8488C).", "r²SCAN relaxation in a fixed cell, 3 runs (cell with vacuum, 5 steps): from 67 s (108 atoms, 4 k-points) to 93 s (72 atoms, 4 k-points) on 16 vCPUs (Intel Xeon), summing to 3.9 min.", "r²SCAN single point with band energies, 2 runs (cell with vacuum): 2.1 min (90 atoms, 12 k-points, bands at 18 k-points) and 3.4 min (108 atoms, 9 k-points, bands at 12 k-points) on 16 vCPUs (Intel Xeon).", "r²SCAN single point with band energies, 2 runs (18 atoms, bands at 1 k-point): 10 s (48 k-points) and 11 s (32 k-points) on 4 vCPUs (Intel Xeon).", "HSE06 single point, 3 runs: from 19 s (18 atoms, 32 k-points) to 2.3 min (54 atoms, 6 k-points, cell with vacuum) on 16 vCPUs (Intel Xeon), summing to 4.7 min.", "Together these used 22 vCPU-hours.", "These runs were for 7 cuts of its faces together."]}}